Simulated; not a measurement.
{"formula": "FrTcO4", "space_group": "I4_1/amd", "property": "relaxed structure and formation energy", "method": {"name": "r²SCAN", "program": "dft", "known_error": "On oxides and halides in our tests, it missed measured formation enthalpies by 0.07 eV per atom and volumes by 1% on average."}, "notes": ["The values with spin–orbit coupling rest on a further run, with no atom moved. All the others leave it out.", "The hull is built from a list of measured and predicted phases of these elements, in the same method. Most of those were relaxed by a learned potential and then loosely by DFT, which in a few left the potential's cell as it was.", "The density takes Tc's mass number as 98.", "The formation energy is relative to bcc Fr (a calculated form, as the solid has never been made), hcp Tc and O₂ molecules.", "Nearly all the compounds of Fr from which the hull is built are copies of like elements' compounds, so a missing competing phase is likelier than usual.", "The gap in r²SCAN is typically 20 to 30% too narrow, by our tests."], "structure": {"origin_choice": 2, "cell": {"a": 5.918, "c": 15.098}, "sites": [["Fr", "4a", 0, 0.75, 0.125], ["Tc", "4b", 0, 0.25, 0.375], ["O", "16h", 0, 0.0122, 0.3102]], "relaxed_in": "r²SCAN", "before_relaxation": {"source": "a guess, made by putting other elements into another crystal's structure, with its cell estimated from like compounds, by learned potentials and a fit to DFT's volumes", "space_group": "I4_1/a", "origin_choice": 2, "cell": {"a": 6.127, "c": 14.162}, "sites": [["Fr", "4a", 0, 0.25, 0.125], ["Tc", "4b", 0, 0.25, 0.625], ["O", "16f", 0.0965, 0.0391, 0.6954]]}}, "values": {"formation_energy_eV_per_atom": -1.829, "energy_above_hull_meV_per_atom": 0, "band_gap_eV": 3.99, "gap_is_direct": true, "least_direct_gap_eV": 3.99, "density_g_per_cm3": 4.84, "volume_Å3_per_atom": 22.03, "magnetic_order": "none", "formation_energy_with_spin_orbit_eV_per_atom": -1.829, "band_gap_with_spin_orbit_eV": 3.99, "least_direct_gap_with_spin_orbit_eV": 3.99, "dimensions_of_bonding": 3, "is_polar": false, "nearest_neighbours_Å": {"Tc–O": 1.71, "Fr–O": 3.2}, "neighbours": {"Fr": "12 O (4 at 3.20 and 8 at 3.48 Å)", "Tc": "4 O at 1.71 Å [TcO₄ tetrahedron]", "O": "1 Tc at 1.71 Å and 3 Fr (1 at 3.20 and 2 at 3.48 Å)"}, "lowest_mixture_of_other_formulas": [{"formula": "Fr3Tc2O8", "space_group": "R-3m", "share_of_atoms": 0.722, "formation_energy_eV_per_atom": -1.841, "structure_is_by_analogy": true}, {"formula": "Tc2O7", "space_group": "Pbca", "share_of_atoms": 0.25, "formation_energy_eV_per_atom": -1.381, "structure_is_from": "the Materials Project"}, {"formula": "O2", "space_group": "C2/m", "share_of_atoms": 0.028, "formation_energy_eV_per_atom": -0.028, "structure_is_from": "the Materials Project"}], "energy_above_that_mixture_meV_per_atom": -153}, "notes_on_the_results": {"notes": ["DFT reaches this structure both by itself and after a learned potential has taken the relaxation's first steps. No distortion of lower symmetry was looked for, except any that an order of spins or orbitals brings, so the crystal may be unstable against one.", "The crystal's relaxation began in space group I4_1/a with 12 atoms in the primitive cell, and ended within 0.03 Å of the higher symmetry of space group I4_1/amd.", "Another structure of this formula, one built by analogy with a form of CsTcO₄, in space group Pnma, lies 4 meV per atom below the crystal, which counts as a tie, and its volume is about 3% smaller.", "Technetium and francium have no stable isotopes, so this crystal is radioactive.", "No moments survive from a start with parallel spins.", "The band gap is direct, at Γ."]}, "run_times": {"relaxation_and_ground_state": ["The learned potential PET-MAD, first guess at the structure, which DFT may not use (12 atoms): 14 s on 4 vCPUs (AMD EPYC).", "r²SCAN single point, 3 runs (12 atoms, 32 k-points): from 14 s to 42 s (spin-polarised) on 4 vCPUs (Intel Xeon), summing to 98 s.", "r²SCAN relaxation, 4 runs (12 atoms, 32 k-points): from 27 s (3 steps) to 2.7 min (18 steps) on 4 vCPUs (Intel Xeon), summing to 6.8 min.", "r²SCAN relaxation (12 atoms, 147 k-points, 2 steps): 8 s on 16 vCPUs (AMD EPYC).", "r²SCAN single point with band energies, 2 runs (12 atoms, 32 k-points): 13 s (bands at 3 k-points) and 31 s (bands at 49 k-points) on 4 vCPUs (Intel Xeon).", "r²SCAN+SOC single point with band energies (12 atoms, 32 k-points, bands at 8 k-points): 30 s on 16 vCPUs (Intel Xeon).", "Together these used 48 vCPU-minutes."]}}